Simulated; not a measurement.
{"material": "amorphous Si₁O₁.₇₁N₀.₁₉ on GaSb", "family": "amorphous insulators on silicon, germanium and other cubic channels", "design": {"channel": "GaSb", "host": "Si", "guest": null, "share": 0.4, "nitrogen": 0.1}, "what": "one periodic stack of amorphous Si₁O₁.₇₁N₀.₁₉ and GaSb(001), with two interfaces", "formula": "Ga48N12O116Sb40Si61", "method": "A stack is periodic, with two abrupt interfaces on GaSb(001), and has no native oxide, interlayer, hydrogen or fixed charge. Both of the channel's faces end in Ga. The insulator has just enough extra anions to take the electrons of the faces' cut bonds. The insulator was melted and quenched between the faces by the learned potential PET-MAD, with every mass set to 25 u, under restraints that keep the channel whole, its back bonds free of anions, the anions apart and the film unpolarised. Then r²SCAN relaxed it for up to about eight steps at one k-point, with the channel's inner planes held, and lined up the two sides by the potentials at their atoms. The insulator's edges are medians over 6 cells of the glass alone, which PET-MAD quenched and r²SCAN relaxed. They are from PBE0 with 1/ε∞ of exact exchange, in one snapshot of PET-MAD's zero-point and 300 K vibrations. The channel's edges are HSE06's at r²SCAN's lattice, with the valence edge raised as spin–orbit coupling raises r²SCAN's. The code is our DFT code, but for the channel's lattice and spin–orbit shift and the glass's ε∞, which are VASP's.", "check_against_measurements": {"summary": "This method failed its check, against internal photoemission from one group on 12 channels and photoemission from seven groups on silicon. Between channels, a change in the insulator's conduction edge over the channel's valence edge was 0.68 eV off (root mean square), where 0.5 was allowed and predicting no change gives 0.70. A change of insulator was 0.69 eV off for electrons, against 0.64, and 0.87 for holes, against 0.92. Without silica, both were about twice as far off as predicting no change. Against internal photoemission, the conduction edges of insulators other than silica lay 0.5 eV too low on silicon, on average, and 0.5 eV too high on germanium. Barriers for holes were 0.7 eV too high on average, and Al₂O₃'s and HfO₂'s on silicon 0.9 to 2.3 eV too high. Nine of the alloy channels weren't compared, SiGe among them. The channel's gap, which the barrier for electrons subtracts, is unchecked, as are the density, the permittivity and the bonds.", "properties": {}}, "caveats": ["The potential feels no long-range field, and it sets where the ions near the interface end up, and so the interface's dipole. Melting eight pairs again in r²SCAN moved their mean barriers by up to 0.7 eV, and the standard errors leave that out.", "A stack has a gap if r²SCAN gives it over 0.3 eV at its one k-point. The others are averaged in, and the mean is unsound if they are the majority.", "By our own rule, a cell is partly crystallised if its cations' strongest Bragg peak is over half a perfect crystal's. Glassy ones have 0.15 to 0.4 of it, and some lie between.", "The hybrid's gaps of these glasses can miss those of real films by about 2 eV either way. Silica's is 9.9 eV against a measured 8.9 (Afanas'ev and Stesmans, 2000)."], "this_stack": {"electron_barrier_ev": 2.694, "hole_barrier_ev": 5.336, "r2scan_gap_at_one_k_point_ev": 1.035}, "mean_of_all_stacks": {"electron_barrier_ev": 3.683, "hole_barrier_ev": 4.347, "percent_with_a_gap": 80.0}, "partly_crystallised": false, "strongest_bragg_peak_of_the_cations": 0.172, "mean_atom_of_the_channel_faces": {"bonds_to_insulator_anions": 1.875, "bonds_to_insulator_cations": 0.0, "bonds_along_the_face": 0.0, "share_with_under_four_bonds": 0.125}, "largest_force_left_ev_angstrom": 0.054, "quench_ps": 13.8, "structure_from_learned_potential": {"lattice_angstrom": [[12.272, 0.0, 0.0], [0.0, 12.272, 0.0], [0.0, 0.0, 34.535]], "sites_fractional": [["Ga", 0.0286, 0.9844, 0.447], ["Ga", 0.2584, 0.2629, 0.442], ["Ga", 0.0268, 0.4863, 0.458], ["Ga", 0.2131, 0.6708, 0.4372], ["Ga", 0.5305, 0.0382, 0.4499], ["Ga", 0.7303, 0.2252, 0.4262], ["Ga", 0.5078, 0.5506, 0.4411], ["Ga", 0.7372, 0.7521, 0.4461], ["Sb", 0.1077, 0.3631, 0.4002], ["Sb", 0.3766, 0.1221, 0.4027], ["Sb", 0.1274, 0.8502, 0.4007], ["Sb", 0.375, 0.6267, 0.3889], ["Sb", 0.6159, 0.3896, 0.4015], ["Sb", 0.8902, 0.1064, 0.4], ["Sb", 0.6133, 0.8779, 0.4028], ["Sb", 0.8819, 0.6185, 0.4095], ["Ga", 0.9933, 0.2424, 0.3542], ["Ga", 0.2519, 0.995, 0.3582], ["Ga", 0.9904, 0.7403, 0.3568], ["Ga", 0.2386, 0.4865, 0.3552], ["Ga", 0.4966, 0.2496, 0.357], ["Ga", 0.7465, 0.9939, 0.3571], ["Ga", 0.5047, 0.7596, 0.3528], ["Ga", 0.7539, 0.5036, 0.3587], ["Sb", 0.125, 0.125, 0.3109], ["Sb", 0.375, 0.375, 0.3109], ["Sb", 0.125, 0.625, 0.3109], ["Sb", 0.375, 0.875, 0.3109], ["Sb", 0.625, 0.125, 0.3109], ["Sb", 0.875, 0.375, 0.3109], ["Sb", 0.625, 0.625, 0.3109], ["Sb", 0.875, 0.875, 0.3109], ["Ga", 0.0, 0.0, 0.2665], ["Ga", 0.25, 0.25, 0.2665], ["Ga", 0.0, 0.5, 0.2665], ["Ga", 0.25, 0.75, 0.2665], ["Ga", 0.5, 0.0, 0.2665], ["Ga", 0.75, 0.25, 0.2665], ["Ga", 0.5, 0.5, 0.2665], ["Ga", 0.75, 0.75, 0.2665], ["Sb", 0.125, 0.375, 0.2221], ["Sb", 0.375, 0.125, 0.2221], ["Sb", 0.125, 0.875, 0.2221], ["Sb", 0.375, 0.625, 0.2221], ["Sb", 0.625, 0.375, 0.2221], ["Sb", 0.875, 0.125, 0.2221], ["Sb", 0.625, 0.875, 0.2221], ["Sb", 0.875, 0.625, 0.2221], ["Ga", 0.0, 0.25, 0.1777], ["Ga", 0.25, 0.0, 0.1777], ["Ga", 0.0, 0.75, 0.1777], ["Ga", 0.25, 0.5, 0.1777], ["Ga", 0.5, 0.25, 0.1777], ["Ga", 0.75, 0.0, 0.1777], ["Ga", 0.5, 0.75, 0.1777], ["Ga", 0.75, 0.5, 0.1777], ["Sb", 0.125, 0.125, 0.1333], ["Sb", 0.375, 0.375, 0.1333], ["Sb", 0.125, 0.625, 0.1333], ["Sb", 0.375, 0.875, 0.1333], ["Sb", 0.625, 0.125, 0.1333], ["Sb", 0.875, 0.375, 0.1333], ["Sb", 0.625, 0.625, 0.1333], ["Sb", 0.875, 0.875, 0.1333], ["Ga", 0.0008, 0.0007, 0.0858], ["Ga", 0.2483, 0.2537, 0.0871], ["Ga", 0.9984, 0.4991, 0.0883], ["Ga", 0.2434, 0.755, 0.0855], ["Ga", 0.4821, 0.0176, 0.0932], ["Ga", 0.7541, 0.2536, 0.0848], ["Ga", 0.5025, 0.4968, 0.0898], ["Ga", 0.752, 0.7514, 0.0908], ["Sb", 0.1209, 0.3764, 0.0414], ["Sb", 0.3773, 0.1336, 0.0423], ["Sb", 0.1175, 0.8785, 0.0368], ["Sb", 0.3845, 0.6279, 0.048], ["Sb", 0.6244, 0.3856, 0.0395], ["Sb", 0.8975, 0.143, 0.0398], ["Sb", 0.6171, 0.8915, 0.0578], ["Sb", 0.8787, 0.633, 0.0453], ["Ga", 0.0616, 0.2434, 0.9816], ["Ga", 0.2338, 0.0303, 0.9958], ["Ga", 0.9774, 0.7502, 0.9898], ["Ga", 0.2758, 0.4814, 0.0048], ["Ga", 0.528, 0.2285, 0.9948], ["Ga", 0.7344, 0.0264, 0.0169], ["Ga", 0.5113, 0.7694, 0.0091], ["Ga", 0.7141, 0.5659, 0.0035], ["O", 0.4055, 0.4408, 0.918], ["Si", 0.5559, 0.7285, 0.8048], ["Si", 0.8997, 0.5229, 0.7665], ["O", 0.9767, 0.925, 0.4909], ["O", 0.5461, 0.0289, 0.8471], ["O", 0.5749, 0.1609, 0.7833], ["O", 0.7713, 0.8626, 0.4803], ["Si", 0.5363, 0.1443, 0.5273], ["O", 0.2176, 0.87, 0.7946], ["Si", 0.8512, 0.3816, 0.528], ["Si", 0.299, 0.4853, 0.4784], ["O", 0.5944, 0.2259, 0.8545], ["O", 0.9735, 0.515, 0.7271], ["O", 0.1318, 0.1712, 0.8622], ["O", 0.6853, 0.4489, 0.6867], ["Si", 0.3896, 0.5638, 0.9344], ["Si", 0.5744, 0.6825, 0.6873], ["Si", 0.5958, 0.1899, 0.7381], ["O", 0.3289, 0.3968, 0.4448], ["N", 0.403, 0.6723, 0.9013], ["O", 0.3062, 0.2614, 0.836], ["N", 0.0755, 0.1125, 0.6169], ["O", 0.3367, 0.2701, 0.5706], ["O", 0.7809, 0.4752, 0.7558], ["O", 0.3071, 0.5984, 0.7616], ["O", 0.2741, 0.2731, 0.9127], ["O", 0.2878, 0.7606, 0.7181], ["O", 0.5013, 0.576, 0.6909], ["Si", 0.037, 0.083, 0.8516], ["O", 0.6918, 0.6854, 0.7107], ["O", 0.2181, 0.4888, 0.6004], ["O", 0.5541, 0.9349, 0.633], ["Si", 0.5382, 0.4622, 0.7984], ["Si", 0.3911, 0.8411, 0.711], ["O", 0.8902, 0.4546, 0.5644], ["Si", 0.3284, 0.5569, 0.6069], ["O", 0.7185, 0.4011, 0.5304], ["Si", 0.6255, 0.4357, 0.5621], ["Si", 0.7539, 0.0321, 0.713], ["O", 0.4613, 0.2456, 0.5095], ["O", 0.0402, 0.7954, 0.8252], ["O", 0.5717, 0.4305, 0.7541], ["O", 0.7388, 0.5863, 0.8788], ["O", 0.3433, 0.1002, 0.8795], ["Si", 0.8051, 0.1374, 0.871], ["O", 0.0536, 0.4018, 0.8682], ["O", 0.3061, 0.6257, 0.8343], ["Si", 0.6588, 0.8023, 0.7306], ["O", 0.4832, 0.7869, 0.589], ["Si", 0.7266, 0.7959, 0.9584], ["O", 0.6543, 0.1249, 0.9819], ["O", 0.5316, 0.0247, 0.933], ["Si", 0.2743, 0.3421, 0.7187], ["O", 0.3726, 0.8743, 0.6663], ["O", 0.6704, 0.3979, 0.9009], ["Si", 0.3472, 0.8939, 0.788], ["O", 0.852, 0.8938, 0.7913], ["O", 0.713, 0.9353, 0.963], ["Si", 0.1922, 0.1043, 0.5039], ["Si", 0.5874, 0.8182, 0.6142], ["Si", 0.852, 0.0293, 0.795], ["O", 0.0897, 0.1074, 0.5362], ["O", 0.83, 0.0654, 0.7498], ["O", 0.5129, 0.035, 0.5028], ["O", 0.0054, 0.2926, 0.9362], ["O", 0.7372, 0.8988, 0.7157], ["O", 0.3592, 0.9742, 0.5983], ["N", 0.7548, 0.0808, 0.8272], ["Si", 0.7008, 0.7108, 0.8751], ["O", 0.623, 0.632, 0.4682], ["O", 0.8558, 0.7797, 0.9585], ["Si", 0.3804, 0.6435, 0.7969], ["O", 0.3115, 0.4205, 0.5196], ["O", 0.0746, 0.4908, 0.9383], ["O", 0.5681, 0.5386, 0.5409], ["O", 0.4926, 0.2286, 0.7125], ["N", 0.2451, 0.2272, 0.4957], ["O", 0.6317, 0.076, 0.7184], ["O", 0.8815, 0.4497, 0.9063], ["Si", 0.1509, 0.5991, 0.9396], ["N", 0.2731, 0.5725, 0.9612], ["O", 0.8648, 0.2497, 0.5369], ["Si", 0.0998, 0.4628, 0.6166], ["O", 0.3149, 0.3078, 0.7611], ["O", 0.4166, 0.4225, 0.8103], ["O", 0.1337, 0.1201, 0.9749], ["O", 0.92, 0.4188, 0.4903], ["N", 0.515, 0.5994, 0.7965], ["O", 0.6964, 0.2772, 0.7335], ["O", 0.1594, 0.9354, 0.5779], ["Si", 0.2869, 0.9387, 0.5615], ["Si", 0.2593, 0.2004, 0.8737], ["O", 0.7214, 0.284, 0.6427], ["Si", 0.414, 0.2007, 0.6759], ["O", 0.1868, 0.6246, 0.8952], ["O", 0.849, 0.4756, 0.6386], ["O", 0.5062, 0.6052, 0.9553], ["O", 0.7125, 0.6917, 0.5318], ["N", 0.4276, 0.78, 0.796], ["Si", 0.0703, 0.4583, 0.8266], ["Si", 0.4197, 0.0088, 0.8601], ["O", 0.9196, 0.2422, 0.6443], ["O", 0.3177, 0.8221, 0.5438], ["O", 0.3998, 0.5712, 0.4777], ["O", 0.9628, 0.444, 0.7977], ["O", 0.7003, 0.8268, 0.5913], ["Si", 0.1507, 0.8629, 0.8357], ["O", 0.0709, 0.3399, 0.5992], ["O", 0.6667, 0.7248, 0.9938], ["N", 0.525, 0.7921, 0.715], ["Si", 0.859, 0.913, 0.5103], ["O", 0.8332, 0.6546, 0.5924], ["O", 0.4551, 0.2612, 0.637], ["O", 0.795, 0.0838, 0.6718], ["Si", 0.7852, 0.1454, 0.5474], ["O", 0.1862, 0.4184, 0.8085], ["O", 0.0209, 0.5617, 0.6047], ["Si", 0.6559, 0.0472, 0.9426], ["O", 0.5385, 0.3436, 0.572], ["O", 0.3307, 0.3531, 0.9838], ["O", 0.3241, 0.9871, 0.9568], ["O", 0.1488, 0.3798, 0.7255], ["O", 0.7953, 0.7679, 0.8481], ["Si", 0.3396, 0.2912, 0.5235], ["O", 0.5987, 0.7162, 0.6436], ["O", 0.3211, 0.6207, 0.6493], ["Si", 0.7593, 0.4924, 0.9119], ["Si", 0.3712, 0.3264, 0.9399], ["Si", 0.457, 0.2542, 0.5904], ["O", 0.6748, 0.7751, 0.7798], ["O", 0.7926, 0.2688, 0.8629], ["O", 0.0811, 0.6956, 0.9585], ["O", 0.6353, 0.4157, 0.8264], ["Si", 0.8013, 0.1793, 0.6387], ["Si", 0.0265, 0.2332, 0.6193], ["O", 0.3676, 0.9899, 0.8179], ["O", 0.5005, 0.1375, 0.5735], ["O", 0.6659, 0.1732, 0.531], ["Si", 0.73, 0.4176, 0.6437], ["O", 0.8263, 0.0327, 0.5284], ["Si", 0.512, 0.7213, 0.9293], ["O", 0.7313, 0.0935, 0.9078], ["O", 0.5954, 0.7382, 0.8483], ["O", 0.112, 0.6993, 0.7624], ["Si", 0.8172, 0.7712, 0.8022], ["Si", 0.5993, 0.6445, 0.5151], ["O", 0.7434, 0.5369, 0.9542], ["Si", 0.8915, 0.5394, 0.5998], ["Si", 0.0864, 0.4822, 0.7058], ["Si", 0.4254, 0.967, 0.6389], ["O", 0.9727, 0.0727, 0.8089], ["O", 0.7915, 0.1307, 0.5953], ["N", 0.4736, 0.8221, 0.9599], ["O", 0.9307, 0.1031, 0.8793], ["N", 0.6514, 0.7573, 0.9179], ["O", 0.8713, 0.829, 0.5473], ["O", 0.4774, 0.2496, 0.9459], ["O", 0.2354, 0.8082, 0.8656], ["O", 0.643, 0.1321, 0.4483], ["O", 0.4976, 0.7273, 0.5189], ["Si", 0.2861, 0.6889, 0.875], ["O", 0.3746, 0.9345, 0.744], ["N", 0.1733, 0.5543, 0.4696], ["Si", 0.0042, 0.4059, 0.9127], ["O", 0.2819, 0.0275, 0.5269], ["O", 0.6701, 0.4676, 0.6055], ["O", 0.1041, 0.9707, 0.856], ["O", 0.1481, 0.0615, 0.4631], ["Si", 0.7812, 0.75, 0.566], ["O", 0.3431, 0.4405, 0.6985], ["O", 0.4144, 0.0744, 0.6647], ["Si", 0.0342, 0.6861, 0.7997], ["Si", 0.4134, 0.737, 0.5543], ["Si", 0.6169, 0.1219, 0.8259], ["Si", 0.1024, 0.0516, 0.5773], ["Si", 0.4298, 0.9372, 0.9377], ["Si", 0.3027, 0.3557, 0.8045], ["Si", 0.2163, 0.6647, 0.7366], ["N", 0.8971, 0.6629, 0.7849], ["Si", 0.3984, 0.524, 0.6689], ["O", 0.164, 0.5879, 0.704], ["O", 0.4234, 0.4753, 0.625], ["O", 0.0753, 0.5902, 0.8276], ["O", 0.2927, 0.2403, 0.6891], ["O", 0.3566, 0.6255, 0.569], ["O", 0.0778, 0.4406, 0.6617], ["Si", 0.6863, 0.4101, 0.7319], ["O", 0.4174, 0.909, 0.8909], ["Si", 0.6724, 0.3308, 0.8609]]}, "structure_after_r2scan": {"lattice_angstrom": [[12.272, 0.0, 0.0], [0.0, 12.272, 0.0], [0.0, 0.0, 34.535]], "sites_fractional": [["Ga", 0.0249, 0.9759, 0.4456], ["Ga", 0.2598, 0.2559, 0.4408], ["Ga", 0.0268, 0.4787, 0.4574], ["Ga", 0.2125, 0.6662, 0.438], ["Ga", 0.5317, 0.0265, 0.4495], ["Ga", 0.7276, 0.2173, 0.4276], ["Ga", 0.505, 0.537, 0.44], ["Ga", 0.7348, 0.7412, 0.4457], ["Sb", 0.1098, 0.3576, 0.3999], ["Sb", 0.3785, 0.116, 0.4026], ["Sb", 0.1267, 0.843, 0.4004], ["Sb", 0.3747, 0.6242, 0.3899], ["Sb", 0.6189, 0.3827, 0.4013], ["Sb", 0.8902, 0.1054, 0.4009], ["Sb", 0.6164, 0.8713, 0.4025], ["Sb", 0.8841, 0.6142, 0.4104], ["Ga", 0.9915, 0.2409, 0.3537], ["Ga", 0.2502, 0.9921, 0.3582], ["Ga", 0.9887, 0.7375, 0.3562], ["Ga", 0.2383, 0.4862, 0.3551], ["Ga", 0.4956, 0.2472, 0.3568], ["Ga", 0.7471, 0.9931, 0.3569], ["Ga", 0.5026, 0.7576, 0.3526], ["Ga", 0.7546, 0.5022, 0.3586], ["Sb", 0.125, 0.125, 0.3109], ["Sb", 0.375, 0.375, 0.3109], ["Sb", 0.125, 0.625, 0.3109], ["Sb", 0.375, 0.875, 0.3109], ["Sb", 0.625, 0.125, 0.3109], ["Sb", 0.875, 0.375, 0.3109], ["Sb", 0.625, 0.625, 0.3109], ["Sb", 0.875, 0.875, 0.3109], ["Ga", 0.0, 0.0, 0.2665], ["Ga", 0.25, 0.25, 0.2665], ["Ga", 0.0, 0.5, 0.2665], ["Ga", 0.25, 0.75, 0.2665], ["Ga", 0.5, 0.0, 0.2665], ["Ga", 0.75, 0.25, 0.2665], ["Ga", 0.5, 0.5, 0.2665], ["Ga", 0.75, 0.75, 0.2665], ["Sb", 0.125, 0.375, 0.2221], ["Sb", 0.375, 0.125, 0.2221], ["Sb", 0.125, 0.875, 0.2221], ["Sb", 0.375, 0.625, 0.2221], ["Sb", 0.625, 0.375, 0.2221], ["Sb", 0.875, 0.125, 0.2221], ["Sb", 0.625, 0.875, 0.2221], ["Sb", 0.875, 0.625, 0.2221], ["Ga", 0.0, 0.25, 0.1777], ["Ga", 0.25, 0.0, 0.1777], ["Ga", 0.0, 0.75, 0.1777], ["Ga", 0.25, 0.5, 0.1777], ["Ga", 0.5, 0.25, 0.1777], ["Ga", 0.75, 0.0, 0.1777], ["Ga", 0.5, 0.75, 0.1777], ["Ga", 0.75, 0.5, 0.1777], ["Sb", 0.125, 0.125, 0.1333], ["Sb", 0.375, 0.375, 0.1333], ["Sb", 0.125, 0.625, 0.1333], ["Sb", 0.375, 0.875, 0.1333], ["Sb", 0.625, 0.125, 0.1333], ["Sb", 0.875, 0.375, 0.1333], ["Sb", 0.625, 0.625, 0.1333], ["Sb", 0.875, 0.875, 0.1333], ["Ga", 0.0019, 0.0008, 0.0858], ["Ga", 0.2481, 0.2548, 0.0868], ["Ga", 0.9992, 0.4981, 0.0882], ["Ga", 0.2435, 0.7551, 0.0856], ["Ga", 0.4829, 0.0168, 0.0929], ["Ga", 0.7531, 0.2557, 0.0848], ["Ga", 0.5026, 0.4966, 0.0896], ["Ga", 0.7523, 0.7511, 0.0912], ["Sb", 0.1203, 0.3761, 0.0405], ["Sb", 0.377, 0.1327, 0.0417], ["Sb", 0.1182, 0.8787, 0.0361], ["Sb", 0.384, 0.6273, 0.0473], ["Sb", 0.6238, 0.385, 0.0383], ["Sb", 0.8984, 0.1452, 0.0393], ["Sb", 0.6186, 0.8911, 0.0571], ["Sb", 0.8783, 0.632, 0.0457], ["Ga", 0.0547, 0.2399, 0.9824], ["Ga", 0.2336, 0.0309, 0.9954], ["Ga", 0.9787, 0.7488, 0.9911], ["Ga", 0.2771, 0.4795, 0.0046], ["Ga", 0.5269, 0.2276, 0.9946], ["Ga", 0.7348, 0.0287, 0.0181], ["Ga", 0.5134, 0.7674, 0.0095], ["Ga", 0.7165, 0.5631, 0.0031], ["O", 0.4072, 0.4391, 0.9172], ["Si", 0.558, 0.7242, 0.8048], ["Si", 0.9041, 0.5162, 0.7653], ["O", 0.9711, 0.9136, 0.4889], ["O", 0.5481, 0.0246, 0.847], ["O", 0.5758, 0.154, 0.7829], ["O", 0.7631, 0.8502, 0.4814], ["Si", 0.5339, 0.1305, 0.5266], ["O", 0.2198, 0.8674, 0.7923], ["Si", 0.8509, 0.3683, 0.5271], ["Si", 0.2997, 0.4772, 0.4783], ["O", 0.5978, 0.2212, 0.8539], ["O", 0.9788, 0.5082, 0.7261], ["O", 0.1333, 0.167, 0.8613], ["O", 0.6855, 0.4404, 0.6859], ["Si", 0.3909, 0.5615, 0.9341], ["Si", 0.578, 0.6741, 0.6865], ["Si", 0.5978, 0.1813, 0.7376], ["O", 0.3318, 0.389, 0.4448], ["N", 0.4053, 0.6705, 0.9011], ["O", 0.3077, 0.2547, 0.8342], ["N", 0.0699, 0.0949, 0.6144], ["O", 0.3352, 0.2592, 0.57], ["O", 0.786, 0.4672, 0.7543], ["O", 0.3135, 0.5876, 0.7617], ["O", 0.2768, 0.271, 0.9108], ["O", 0.2941, 0.7511, 0.7184], ["O", 0.5007, 0.5702, 0.6888], ["Si", 0.039, 0.0788, 0.8506], ["O", 0.6939, 0.6751, 0.711], ["O", 0.2195, 0.4744, 0.5986], ["O", 0.5546, 0.9225, 0.6303], ["Si", 0.5425, 0.4568, 0.7984], ["Si", 0.3957, 0.8332, 0.7105], ["O", 0.8884, 0.4371, 0.5648], ["Si", 0.3281, 0.5453, 0.6042], ["O", 0.7181, 0.3883, 0.5295], ["Si", 0.6254, 0.4229, 0.5611], ["Si", 0.7565, 0.0229, 0.7128], ["O", 0.4584, 0.2319, 0.5092], ["O", 0.0449, 0.7892, 0.8241], ["O", 0.5757, 0.4283, 0.7538], ["O", 0.7325, 0.5822, 0.878], ["O", 0.344, 0.0954, 0.8781], ["Si", 0.8073, 0.1309, 0.8711], ["O", 0.0552, 0.3944, 0.8674], ["O", 0.3082, 0.621, 0.8343], ["Si", 0.6621, 0.7931, 0.7302], ["O", 0.4768, 0.7663, 0.5915], ["Si", 0.7282, 0.7932, 0.9587], ["O", 0.6555, 0.1229, 0.9818], ["O", 0.5329, 0.0231, 0.9329], ["Si", 0.2782, 0.3335, 0.7172], ["O", 0.3753, 0.8645, 0.6658], ["O", 0.6733, 0.3922, 0.9005], ["Si", 0.3503, 0.888, 0.787], ["O", 0.8553, 0.8886, 0.7917], ["O", 0.7129, 0.9315, 0.9628], ["Si", 0.191, 0.094, 0.5023], ["Si", 0.5868, 0.8044, 0.6123], ["Si", 0.8541, 0.0245, 0.7948], ["O", 0.0873, 0.0941, 0.5342], ["O", 0.8319, 0.0584, 0.7494], ["O", 0.5116, 0.0206, 0.5027], ["O", 0.0018, 0.2928, 0.9364], ["O", 0.741, 0.8894, 0.7156], ["O", 0.3572, 0.9621, 0.5976], ["N", 0.7568, 0.0752, 0.827], ["Si", 0.7008, 0.7086, 0.875], ["O", 0.6218, 0.62, 0.467], ["O", 0.8572, 0.7772, 0.9593], ["Si", 0.3842, 0.6356, 0.7973], ["O", 0.3115, 0.4097, 0.5192], ["O", 0.0762, 0.4901, 0.9361], ["O", 0.5671, 0.5256, 0.5401], ["O", 0.4954, 0.2183, 0.7113], ["N", 0.2417, 0.218, 0.4949], ["O", 0.6346, 0.0664, 0.7189], ["O", 0.8828, 0.4508, 0.9037], ["Si", 0.1519, 0.5985, 0.9395], ["N", 0.2742, 0.57, 0.9603], ["O", 0.8632, 0.236, 0.5361], ["Si", 0.1012, 0.4495, 0.615], ["O", 0.32, 0.3046, 0.7599], ["O", 0.4203, 0.4171, 0.81], ["O", 0.1342, 0.1214, 0.9743], ["O", 0.9201, 0.4083, 0.4901], ["N", 0.5195, 0.5938, 0.7981], ["O", 0.6967, 0.2704, 0.7335], ["O", 0.1595, 0.9206, 0.5754], ["Si", 0.2874, 0.9281, 0.5598], ["Si", 0.2611, 0.1964, 0.8726], ["O", 0.7221, 0.2735, 0.6432], ["Si", 0.4164, 0.1896, 0.6747], ["O", 0.1873, 0.6306, 0.8954], ["O", 0.8495, 0.4649, 0.6383], ["O", 0.5065, 0.603, 0.9554], ["O", 0.7187, 0.6691, 0.5299], ["N", 0.4295, 0.7727, 0.7949], ["Si", 0.0732, 0.4517, 0.8262], ["Si", 0.4217, 0.0036, 0.8599], ["O", 0.9198, 0.2307, 0.6429], ["O", 0.3229, 0.8132, 0.5419], ["O", 0.4018, 0.5619, 0.4783], ["O", 0.9673, 0.4378, 0.7965], ["O", 0.6948, 0.8101, 0.5867], ["Si", 0.1543, 0.8595, 0.8337], ["O", 0.0738, 0.325, 0.5993], ["O", 0.6675, 0.7212, 0.9935], ["N", 0.529, 0.7837, 0.7142], ["Si", 0.8555, 0.9003, 0.5095], ["O", 0.8347, 0.6421, 0.5918], ["O", 0.4537, 0.2518, 0.6359], ["O", 0.7964, 0.0738, 0.6715], ["Si", 0.783, 0.1325, 0.5469], ["O", 0.1895, 0.4135, 0.8076], ["O", 0.0219, 0.5471, 0.6024], ["Si", 0.6573, 0.0435, 0.9431], ["O", 0.5389, 0.3307, 0.5713], ["O", 0.329, 0.351, 0.9824], ["O", 0.3252, 0.9874, 0.9564], ["O", 0.1526, 0.3708, 0.7237], ["O", 0.7989, 0.7602, 0.8478], ["Si", 0.3371, 0.2799, 0.5226], ["O", 0.6079, 0.7081, 0.6434], ["O", 0.3191, 0.6095, 0.6466], ["Si", 0.7597, 0.4897, 0.9111], ["Si", 0.372, 0.3245, 0.939], ["Si", 0.4558, 0.2425, 0.5892], ["O", 0.6775, 0.7687, 0.7793], ["O", 0.7963, 0.2623, 0.8626], ["O", 0.0819, 0.6916, 0.9601], ["O", 0.6404, 0.409, 0.8256], ["Si", 0.8012, 0.1687, 0.6381], ["Si", 0.0248, 0.2173, 0.617], ["O", 0.3724, 0.9823, 0.8173], ["O", 0.4979, 0.1247, 0.5732], ["O", 0.6633, 0.1602, 0.5315], ["Si", 0.7305, 0.4072, 0.643], ["O", 0.8238, 0.0185, 0.5291], ["Si", 0.5135, 0.7196, 0.9297], ["O", 0.7334, 0.0896, 0.908], ["O", 0.5973, 0.7419, 0.8479], ["O", 0.1194, 0.6883, 0.7629], ["Si", 0.8228, 0.7653, 0.8022], ["Si", 0.6014, 0.6297, 0.5138], ["O", 0.7455, 0.5332, 0.9536], ["Si", 0.8919, 0.5259, 0.5987], ["Si", 0.091, 0.4746, 0.7046], ["Si", 0.4267, 0.9556, 0.6373], ["O", 0.9743, 0.0701, 0.8081], ["O", 0.7895, 0.1199, 0.5949], ["N", 0.4747, 0.8204, 0.9601], ["O", 0.933, 0.0952, 0.8788], ["N", 0.6532, 0.7548, 0.9179], ["O", 0.8722, 0.8147, 0.5461], ["O", 0.4782, 0.2481, 0.9452], ["O", 0.242, 0.8071, 0.8629], ["O", 0.6371, 0.1287, 0.4503], ["O", 0.5058, 0.7187, 0.5203], ["Si", 0.2893, 0.688, 0.8747], ["O", 0.3798, 0.9279, 0.7431], ["N", 0.1741, 0.5458, 0.4694], ["Si", 0.0042, 0.404, 0.9118], ["O", 0.2815, 0.0203, 0.5267], ["O", 0.6705, 0.4551, 0.6046], ["O", 0.1067, 0.9667, 0.8538], ["O", 0.1482, 0.0469, 0.4623], ["Si", 0.7821, 0.7341, 0.5638], ["O", 0.3462, 0.4303, 0.6955], ["O", 0.4194, 0.0636, 0.6632], ["Si", 0.0387, 0.6785, 0.7995], ["Si", 0.4147, 0.7249, 0.5534], ["Si", 0.6191, 0.1166, 0.8256], ["Si", 0.0991, 0.0352, 0.5747], ["Si", 0.4311, 0.9357, 0.9381], ["Si", 0.3062, 0.3507, 0.8035], ["Si", 0.223, 0.6546, 0.7367], ["N", 0.9017, 0.6569, 0.7842], ["Si", 0.3997, 0.516, 0.6662], ["O", 0.1708, 0.5787, 0.704], ["O", 0.4265, 0.4678, 0.6224], ["O", 0.0769, 0.5835, 0.8282], ["O", 0.2955, 0.2284, 0.689], ["O", 0.3521, 0.6143, 0.566], ["O", 0.0809, 0.435, 0.6605], ["Si", 0.6886, 0.4033, 0.7313], ["O", 0.4196, 0.9057, 0.8912], ["Si", 0.6768, 0.3249, 0.8606]]}, "definitions": "The barrier for holes is the channel's valence edge less the insulator's, and that for electrons is the insulator's conduction edge less the channel's. By our own rule, the glass's valence edge passes over one filled level for every 20 anions, which in oxides usually puts it 0.2 to 0.7 eV under the highest, and with nitrogen can put it further. Its conduction edge passes over up to as many empty levels that are spread over fewer than ten atoms.", "run_times": ["r²SCAN and HSE06 on the channel's crystal in our DFT code (8 atoms): 64 s on 16 vCPUs (AMD EPYC).", "melt, quench and vibrations of the glass with PET-MAD, 6 runs (119 atoms): 1,652 to 2,579 s each on 4 vCPUs (AMD EPYC).", "r²SCAN relaxation of the glass in our DFT code, 6 runs (119 atoms): 101 to 241 s each on 16 vCPUs (AMD EPYC, Intel Xeon).", "levels of the glass in our DFT code, once with HSE06 and twice with dielectric-dependent PBE0, 6 runs (119 atoms): 208 to 285 s each on 16 vCPUs (AMD EPYC).", "melt and quench of the insulator on the channel with PET-MAD, 10 runs (277 atoms): 861 to 5,136 s each on 16 vCPUs (AMD EPYC, Intel Xeon).", "r²SCAN relaxation of the stack in our DFT code, 10 runs (277 atoms): 436 to 780 s each on 16 vCPUs (AMD EPYC, Intel Xeon)."]}